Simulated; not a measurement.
{"formula": "HfTiN2", "space_group": "P4/mmm", "property": "barrier to an atom's migration", "of": {"atom": "N", "mechanism": "vacancy", "path": "the easiest"}, "method": {"name": "r²SCAN in a supercell, on paths from nudged elastic bands in the learned potential PET-MAD", "program": "The DFT code, with UPET 0.3.1 and ASE 3.30 for the paths"}, "notes": ["The barrier is the least energy, above the lowest form of one isolated vacancy, at which the hops that were found join into an endless path. The energy to make the vacancy, its binding to other defects, and zero-point motion are left out.", "The supercell has 64 atoms and repeats every 8.8 Å, with the crystal's lattice held. The vacancy is neutral, since the crystal is a metal.", "The potential's own values come from structures that the learned potential PET-MAD relaxed and DFT didn't. The potential was trained on r²SCAN.", "An element's sites are numbered in the order in which the structure lists them.", "Fixed settings of the search for hops, unless a run says otherwise: BFGS relaxes the defect's forms to 0.015 eV/Å or for 150 steps, whichever comes first. A band starts with 5 to 9 images between its ends, and has springs of 1 eV/Å² and the improved tangent. FIRE moves it to 0.3 eV/Å or for 25 steps, and then, with its top image climbing and looser limits for the others, to 0.04 eV/Å or for 80 steps. A band that passes a resting place is split there. A top image that hasn't settled is then moved on its own, by BFGS. A hop is given up if its ends relax to other places, if over 0.12 eV/Å is left on its top image, or if an atom jumps over 2.2 Å between images. In a larger cell BFGS relaxes each form and saddle to 0.01 eV/Å or for 110 steps, with a saddle kept from moving along its band. Any band still running 120 minutes into the search is stopped, and so is any relaxation at 180 minutes.", "Fixed settings of DFT's correction of a hop: it takes up to 10 quasi-Newton steps, which start from the potential's force constants and move no atom over 0.2 Å. They end once the next is predicted to change the energy by under 0.02 eV, or 0.06 after the last that is allowed, and that change is added. A saddle whose first forces reach 0.15 eV/Å (rms) is also tested by a step off it, if any step is left.", "The values leave out spin–orbit coupling."], "caution": "Some of these results are doubtful; see the notes after them.", "values": {"barrier_eV": 2.14, "path_crosses_the_crystal": "in the ab plane", "hops_calculated_in_DFT": [{"between": "N1 and N1", "length_Å": 3.12, "direction": "along a", "saddle_above_the_lowest_form_eV": 2.14}], "energy_above_the_lowest_form_eV": {"N1": 0.0, "N2": 0.42}, "neighbours_of_the_moving_atom": {"at_the_limiting_saddle": "2 Ti at 1.87 Å and 4 Hf at 2.41 to 2.70 Å", "nearest_other_atom_there": "N at 2.74 Å", "nearest_Ti_there_had_they_not_moved": "1.57 Å", "nearest_Ti_when_it_is_on_its_lattice_site": "4 at 2.20 Å"}, "by_the_learned_potential_alone": {"barrier_without_size_correction_eV": 2.24, "energies_along_the_limiting_hop_without_size_correction_eV": [0.0, 0.2, 1.3, 2.06, 2.24, 1.74, 0.0], "limiting_hop_bows_by_Å": 0.0}}, "structure": {"cell": {"a": 3.116, "c": 4.395}, "sites": [["Hf", "1a", 0, 0, 0], ["Ti", "1d", 0.5, 0.5, 0.5], ["N", "1b", 0, 0, 0.5], ["N", "1c", 0.5, 0.5, 0]], "relaxed_in": "r²SCAN", "starting_structure": "an ordered model of a disordered alloy, made by putting other elements into a structure from the Materials Project or the Crystallography Open Database and relaxing it with the learned potential PET-OMat"}, "ground_state": {"method": "r²SCAN", "program": "dft", "energy_above_hull_meV_per_atom": 46, "magnetic_order": "none"}, "notes_on_the_results": {"notes": ["As the potential relaxes it in this supercell, without DFT, the vacancy is lowest at N1. It is 0.14 eV higher at N2.", "The barrier isn't corrected for the strain between the defect and its periodic copies, which is often worth 0.1 eV. The potential's correction, from a cell of 320 atoms (16.5 Å), wasn't applied, since the potential is too far from r²SCAN here.", "On the potential's vacancy and saddle, r²SCAN found forces of 0.14 eV/Å (rms). Relaxing them in r²SCAN moved atoms by up to 0.04 Å. That took 1 step for the vacancy and 1 step for the saddle.", "No barrier is given for all three directions, since DFT didn't settle the saddle in 10 steps from the learned potential's structure.", "The saddle that limits the potential's easiest path in the larger cell lies there at 2.06 eV, against 2.24 eV in the supercell, so the cell's size may matter more than usual.", "In the supercell the potential has 2.24 eV for the saddle that limits its own easiest path, and on the same structures, with no atom moved, a second potential, PET-OMat, has 2.04 eV.", "The search follows a limited number of forms and hops, and can miss a lower path. Of 7 candidate hops, 2 were followed to a saddle.", "The remaining notes are on the crystal's structure and ground state.", "Another structure of this formula, one from Alexandria in space group I4_1/amd, lies 6 meV per atom below the crystal."]}, "run_times": {"this_property": ["The learned potential PET-MAD, relaxations and nudged elastic bands for a vacancy's hops (63 atoms, at least 2 paths, minima and saddles relaxed again with 319 atoms): 4.3 min on 16 vCPUs (AMD EPYC).", "The learned potential PET-MAD, finite-difference Hessian to precondition DFT's steps, 3 runs (63 atoms): 44 to 54 s each on 4 vCPUs (Intel Xeon), summing to 2.4 min.", "r²SCAN single point, 7 runs (63 atoms, 75 k-points): 24 s to 2.3 min each on 16 vCPUs (AMD EPYC), summing to 6.6 min.", "Together these used 3.1 vCPU-hours."]}}